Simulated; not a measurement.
{"material": "amorphous SiO₂/largely crystalline HfO₂ with an oxide layer of 75% Al and 25% V", "family": "dipole layers between amorphous silica and largely crystalline hafnia", "design": {"dopant": "V", "codopant": "Al", "share": 75}, "added_cations_1e14_per_cm2": {"Al": 5.44, "V": 1.81}, "method": "Learned potentials made this structure. NEP89 quenched the two films, and PET-MAD relaxed them, and then, with every mass set to 25 u, melted the middle of the stack at 5000 K, held it at 3200 K for 4.5 ps, cooled it to 1400 K in 9 ps and then to 100 K, and relaxed it. r²SCAN at 500 eV (PAW, Γ point, dipole correction) then relaxed it for up to 12 steps, towards 0.12 eV/Å. Atoms tagged 0 stayed where the potentials put them, and those tagged 2 moved as one body. The undoped stacks' and crystalline oxides' values were calculated beforehand in the DFT code, with the same PAW files. A threshold shift is the vacuum step of a blank, which is the same stack with a layer of HfO₂, less this stack's.", "check_against_measurements": "This method missed its check: for six elements, differences between mean shifts were 0.32 V off, where 0.25 was allowed and predicting no change gives 0.44. That supports a large change's direction, and not its size. The other quantities are unchecked. Measured with Al alone, in other stacks: +40 mV for each 10¹⁴/cm² (Suarez-Segovia et al., IEEE Electron Device Letters), and +0.12 V for 0.56 nm of its oxide (Zheng et al., IEEE Transactions on Electron Devices, 2022). No measured shift was compared for V.", "limits": "There is no silicon channel, gate metal or fixed charge, and the layer was put at the interface by hand. The potentials have no explicit long-range electrostatics. PET-MAD's energies favour large dipoles more than r²SCAN's do, so it probably exaggerates differences between layers. The slab's free faces can set its gap. The melt's height is fixed by an assumed volume for each oxide, which the added thickness mostly repeats.", "note": "This is one small glass. Its step scatters from glass to glass by 0.6 to 1.2 V, depending on the layer, so only the mean of many is a prediction. A state's shares are as the DFT code divides it among the atoms, and another division would give other shares.", "zero_of_the_shifts": "The blank only adds HfO₂ to HfO₂, which should shift nothing, yet its vacuum step lies 0.26 ± 0.05 V from that of the stack with no layer, for an unknown cause. So the zero of these shifts is unsure by about that much, and those from the blank were mostly more negative than the measured ones.", "threshold_shift_of_all_cells_V": {"mean": 0.284, "standard_error": 0.077, "cells": 127, "mean_from_the_stack_with_no_layer": 0.555}, "r2SCAN": {"vacuum_step_hafnia_less_silica_eV": -2.478, "slab_gap_eV": 1.401, "highest_filled_state_shares": {"O": 0.95, "Si": 0.03, "Hf": 0.0, "Al": 0.02, "V": 0.0}, "lowest_empty_state_shares": {"O": 0.26, "Si": 0.0, "Hf": 0.05, "Al": 0.0, "V": 0.69}, "threshold_shift_V": 0.919, "largest_force_left_eV_per_angstrom": 0.098, "dopants": {"Al": {"effective_coordination_number": 4.34, "oxygen_bond_angstrom": 1.8, "share_of_its_oxygens_on_Si": 0.27, "share_of_its_oxygens_on_Hf": 0.73}, "V": {"effective_coordination_number": 4.3, "oxygen_bond_angstrom": 1.74, "share_of_its_oxygens_on_Si": 0.11, "share_of_its_oxygens_on_Hf": 0.78}}, "Si_O_Si_bridges": 42, "oxygens_on_one_Si": 12, "O_O_bonds": 0}, "structure_from_the_learned_potentials": {"cell_angstrom": [10.5, 10.5, 29.0], "elements": "O O Si O O O O Si Si O O Si O O O Si O O Si Si Si O O Si O O O Si O O Si Si O O O O O Si Si O O O Si Si O O Si O O Si O O O O O O O O O Si O Si Si O O O O Si Si O O Si O Hf O Hf O Hf Hf O O Hf Hf O O O O Hf O O O O O O O Hf O Hf O Hf O Hf O O Hf O O Hf O O O Hf O Hf O O O O O Hf O O O Hf O O O O Hf Hf O Hf Hf Hf O O O Hf O O O O O Hf Al O O Al O O V Al Al O V Al O O O O O O O Al O O", "tags": "0111010001010011100100100000110011000100101011101110101000011010111101111122111211212222112221121111121221112222222211111211121212211212222112221111111111111111111111", "positions_angstrom": [[2.293, 9.936, 7.257], [7.243, 0.229, 10.545], [7.756, 9.0, 13.747], [2.782, 5.021, 11.021], [10.026, 10.475, 7.462], [0.243, 8.522, 11.753], [7.614, 9.796, 6.153], [3.198, 8.731, 6.662], [0.568, 2.601, 8.73], [8.664, 1.796, 12.038], [9.346, 1.275, 5.365], [4.305, 9.203, 10.93], [1.461, 1.271, 8.738], [9.196, 4.045, 5.496], [7.514, 0.034, 13.367], [5.985, 6.741, 9.715], [6.507, 8.408, 14.543], [6.15, 9.936, 8.309], [1.002, 10.329, 8.156], [10.442, 2.806, 14.602], [3.392, 6.002, 7.539], [3.493, 7.612, 7.815], [2.907, 4.585, 14.29], [0.441, 7.893, 5.862], [5.853, 1.203, 6.347], [0.282, 7.858, 7.504], [1.754, 5.787, 7.605], [6.083, 5.442, 6.804], [5.429, 5.503, 10.603], [4.645, 0.154, 10.25], [0.398, 6.431, 8.314], [9.341, 2.633, 6.286], [5.998, 1.806, 12.126], [3.707, 2.714, 10.291], [2.081, 8.043, 5.59], [0.166, 2.857, 7.188], [4.703, 9.292, 6.181], [3.015, 4.062, 9.767], [6.062, 10.117, 6.692], [10.09, 9.16, 5.281], [4.968, 7.991, 10.019], [6.029, 2.026, 8.808], [5.438, 5.428, 12.202], [9.2, 10.286, 6.057], [0.76, 9.489, 9.498], [1.553, 3.79, 9.132], [1.112, 9.688, 11.053], [9.614, 5.577, 7.718], [0.668, 0.657, 11.673], [7.314, 0.94, 12.026], [10.126, 2.535, 10.099], [6.267, 6.156, 8.247], [4.986, 9.097, 12.372], [4.55, 5.86, 6.337], [2.694, 9.293, 11.174], [10.116, 6.56, 5.35], [7.469, 5.895, 6.031], [5.995, 3.833, 6.808], [8.076, 2.392, 7.265], [6.043, 0.527, 9.494], [7.964, 8.247, 12.363], [9.087, 5.544, 6.142], [10.196, 2.006, 11.654], [3.85, 4.76, 8.508], [1.41, 6.449, 12.628], [9.451, 6.169, 11.9], [7.484, 6.988, 10.272], [0.356, 6.907, 11.525], [6.465, 2.39, 7.29], [0.075, 3.028, 12.965], [0.523, 6.601, 9.904], [7.974, 6.765, 11.792], [8.207, 4.731, 17.902], [8.14, 0.72, 19.56], [4.629, 0.571, 21.71], [8.121, 1.833, 23.288], [3.687, 2.134, 18.584], [1.093, 5.955, 19.637], [2.542, 0.889, 14.903], [6.367, 2.984, 23.717], [9.122, 8.698, 14.627], [6.267, 9.062, 18.022], [9.867, 4.418, 22.186], [9.872, 4.645, 20.006], [4.629, 5.821, 21.704], [9.874, 0.542, 23.663], [1.118, 0.576, 21.705], [4.623, 7.08, 23.286], [0.841, 5.22, 17.743], [7.67, 7.673, 18.783], [9.877, 8.234, 23.716], [8.125, 8.549, 21.902], [4.626, 8.548, 21.897], [6.316, 9.894, 19.975], [3.88, 2.315, 15.739], [4.622, 1.833, 23.289], [8.081, 9.986, 17.953], [4.164, 5.926, 19.621], [2.292, 0.321, 16.852], [7.282, 4.4, 15.869], [5.157, 7.356, 18.557], [1.119, 1.834, 23.287], [6.161, 3.233, 17.314], [1.118, 3.3, 21.896], [1.12, 7.084, 23.282], [5.422, 0.458, 17.751], [8.651, 6.056, 15.533], [10.061, 3.625, 17.546], [6.378, 0.543, 23.66], [4.621, 3.295, 21.894], [2.871, 5.791, 23.648], [9.874, 9.67, 22.189], [8.117, 5.826, 21.705], [2.87, 4.414, 22.183], [8.119, 3.299, 21.898], [1.113, 5.824, 21.702], [8.589, 2.392, 18.594], [2.755, 4.587, 20.085], [5.917, 3.793, 14.734], [2.069, 5.424, 15.968], [9.872, 8.083, 17.144], [2.871, 8.231, 23.714], [3.062, 10.307, 19.902], [4.829, 0.871, 19.738], [9.99, 7.212, 19.619], [6.372, 5.791, 23.662], [2.675, 7.156, 19.7], [6.371, 8.233, 23.719], [4.564, 8.3, 14.121], [6.377, 9.666, 22.191], [8.129, 0.576, 21.707], [2.017, 0.956, 18.592], [8.296, 5.946, 19.603], [6.37, 4.418, 22.188], [0.594, 1.347, 14.816], [9.869, 2.985, 23.716], [2.871, 0.542, 23.656], [8.123, 7.081, 23.29], [2.87, 2.982, 23.714], [4.362, 6.474, 12.912], [9.692, 9.917, 19.92], [1.124, 8.55, 21.892], [9.868, 5.792, 23.658], [2.874, 9.666, 22.189], [4.397, 2.331, 11.804], [3.477, 1.969, 13.307], [0.79, 3.784, 15.671], [2.807, 5.467, 12.675], [4.724, 4.017, 12.554], [9.011, 3.141, 15.5], [9.702, 7.377, 15.62], [4.264, 3.348, 14.251], [4.83, 2.071, 17.158], [3.602, 5.534, 17.549], [4.712, 6.828, 16.798], [9.239, 8.621, 18.72], [3.54, 6.875, 15.446], [6.08, 6.044, 16.305], [3.176, 9.651, 14.403], [0.669, 2.332, 18.419], [6.957, 5.786, 12.653], [6.449, 2.072, 19.88], [0.786, 6.773, 15.319], [7.07, 3.404, 18.831], [5.042, 8.55, 16.451], [6.473, 4.799, 19.905]]}, "structure_after_r2SCAN": {"cell_angstrom": [10.5, 10.5, 29.0], "elements": "O O Si O O O O Si Si O O Si O O O Si O O Si Si Si O O Si O O O Si O O Si Si O O O O O Si Si O O O Si Si O O Si O O Si O O O O O O O O O Si O Si Si O O O O Si Si O O Si O Hf O Hf O Hf Hf O O Hf Hf O O O O Hf O O O O O O O Hf O Hf O Hf O Hf O O Hf O O Hf O O O Hf O Hf O O O O O Hf O O O Hf O O O O Hf Hf O Hf Hf Hf O O O Hf O O O O O Hf Al O O Al O O V Al Al O V Al O O O O O O O Al O O", "tags": "0111010001010011100100100000110011000100101011101110101000011010111101111122111211212222112221121111121221112222222211111211121212211212222112221111111111111111111111", "positions_angstrom": [[2.293, 9.936, 7.257], [7.319, 0.212, 10.504], [7.746, 8.952, 13.759], [2.813, 4.988, 10.993], [10.026, 10.475, 7.462], [0.275, 8.52, 11.757], [7.614, 9.796, 6.153], [3.198, 8.731, 6.662], [0.568, 2.601, 8.73], [8.712, 1.766, 12.05], [9.346, 1.275, 5.365], [4.356, 9.175, 10.927], [1.461, 1.271, 8.738], [9.196, 4.045, 5.496], [7.582, -0.021, 13.317], [6.029, 6.708, 9.725], [6.489, 8.508, 14.652], [6.15, 9.936, 8.309], [1.002, 10.329, 8.156], [10.41, 2.69, 14.528], [3.392, 6.002, 7.539], [3.493, 7.612, 7.815], [2.878, 4.436, 14.201], [0.441, 7.893, 5.862], [5.853, 1.203, 6.347], [0.282, 7.858, 7.504], [1.754, 5.787, 7.605], [6.083, 5.442, 6.804], [5.448, 5.471, 10.591], [4.716, 0.164, 10.316], [0.398, 6.431, 8.314], [9.341, 2.633, 6.286], [6.046, 1.756, 12.087], [3.698, 2.663, 10.214], [2.081, 8.043, 5.59], [0.166, 2.857, 7.188], [4.703, 9.292, 6.181], [3.019, 4.033, 9.738], [6.062, 10.117, 6.692], [10.09, 9.16, 5.281], [5.035, 7.985, 10.013], [6.029, 2.026, 8.808], [5.473, 5.297, 12.178], [9.2, 10.286, 6.057], [0.779, 9.473, 9.488], [1.539, 3.793, 9.14], [1.152, 9.667, 11.031], [9.614, 5.577, 7.718], [0.717, 0.642, 11.645], [7.371, 0.9, 11.994], [10.112, 2.513, 10.081], [6.267, 6.156, 8.247], [5.022, 9.028, 12.376], [4.55, 5.86, 6.337], [2.74, 9.27, 11.132], [10.116, 6.56, 5.35], [7.469, 5.895, 6.031], [5.995, 3.833, 6.808], [8.076, 2.392, 7.265], [6.09, 0.528, 9.487], [7.836, 8.107, 12.417], [9.087, 5.544, 6.142], [10.232, 1.979, 11.621], [3.85, 4.76, 8.508], [1.5, 6.464, 12.591], [9.512, 6.156, 11.965], [7.543, 6.877, 10.285], [0.399, 6.903, 11.528], [6.465, 2.39, 7.29], [0.121, 3.004, 12.919], [0.514, 6.594, 9.909], [8.0, 6.645, 11.812], [8.102, 4.588, 17.793], [8.034, 0.579, 19.424], [4.524, 0.452, 21.577], [8.016, 1.714, 23.156], [3.599, 1.945, 18.418], [1.003, 5.858, 19.513], [2.48, 0.736, 14.732], [6.262, 2.865, 23.585], [9.14, 8.607, 14.582], [6.212, 8.9, 17.86], [9.762, 4.299, 22.053], [9.788, 4.515, 19.864], [4.523, 5.701, 21.571], [9.769, 0.423, 23.53], [1.013, 0.457, 21.572], [4.518, 6.961, 23.153], [0.781, 5.082, 17.643], [7.622, 7.527, 18.615], [9.772, 8.114, 23.583], [8.019, 8.43, 21.77], [4.521, 8.428, 21.764], [6.219, 9.729, 19.829], [3.809, 2.141, 15.603], [4.517, 1.714, 23.156], [8.021, 9.846, 17.827], [4.076, 5.787, 19.484], [2.26, 0.141, 16.676], [7.217, 4.275, 15.768], [5.129, 7.178, 18.446], [1.014, 1.714, 23.154], [6.08, 3.096, 17.202], [1.013, 3.181, 21.763], [1.015, 6.964, 23.15], [5.38, 0.311, 17.609], [8.615, 6.002, 15.526], [9.994, 3.488, 17.468], [6.273, 0.423, 23.527], [4.516, 3.175, 21.761], [2.765, 5.672, 23.515], [9.769, 9.551, 22.056], [8.012, 5.707, 21.572], [2.764, 4.294, 22.05], [8.013, 3.18, 21.765], [1.008, 5.705, 21.57], [8.5, 2.268, 18.521], [2.648, 4.469, 19.961], [5.87, 3.611, 14.66], [2.021, 5.253, 15.876], [9.94, 8.0, 17.092], [2.766, 8.111, 23.581], [2.954, 10.162, 19.775], [4.731, 0.703, 19.588], [9.886, 7.085, 19.55], [6.267, 5.672, 23.529], [2.602, 7.033, 19.541], [6.266, 8.113, 23.586], [4.565, 8.201, 14.087], [6.272, 9.547, 22.058], [8.024, 0.456, 21.574], [1.934, 0.757, 18.403], [8.202, 5.809, 19.467], [6.265, 4.298, 22.055], [0.524, 1.211, 14.704], [9.764, 2.865, 23.583], [2.766, 0.422, 23.523], [8.018, 6.961, 23.157], [2.765, 2.863, 23.581], [4.431, 6.354, 12.926], [9.592, 9.785, 19.822], [1.018, 8.431, 21.759], [9.763, 5.673, 23.525], [2.769, 9.547, 22.056], [4.424, 2.187, 11.681], [3.475, 1.801, 13.166], [0.768, 3.62, 15.619], [2.837, 5.402, 12.64], [4.724, 3.893, 12.476], [8.976, 3.035, 15.424], [9.71, 7.28, 15.572], [4.226, 3.183, 14.132], [4.771, 1.909, 17.01], [3.554, 5.356, 17.438], [4.618, 6.674, 16.681], [9.173, 8.492, 18.613], [3.449, 6.732, 15.356], [6.002, 5.939, 16.128], [3.111, 9.484, 14.276], [0.564, 2.115, 18.248], [7.011, 5.596, 12.635], [6.333, 1.924, 19.758], [0.748, 6.604, 15.21], [6.971, 3.259, 18.724], [4.841, 8.416, 16.397], [6.382, 4.649, 19.799]]}, "run_times": ["melt and quench of 2 cells with the learned potential PET-MAD, 64 runs (166 atoms): 2,394 to 5,449 s each on 4 vCPUs (AMD EPYC, Intel Xeon).", "r²SCAN relaxation, 128 runs (166 atoms): 111 to 646 s each on 16 vCPUs (AMD EPYC, Intel Xeon).", "HSE06 single point, 4 runs (166 atoms): 408 to 1,117 s each on 16 vCPUs (AMD EPYC, Intel Xeon)."]}